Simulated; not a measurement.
{"formula": "Tl3PS4", "space_group": "Pnma", "property": "lattice thermal conductivity", "of": {"temperature_K": 300}, "method": {"name": "the phonons' Boltzmann equation with three-phonon, four-phonon and isotope scattering, and wave-like tunnelling between branches, on forces from r²SCAN+rVV10", "program": "The DFT code, phono3py 4.13 and FourPhonon 1.3, with our own scripts for the force constants", "known_error": "In our test of r²SCAN near 300 K on 7 crystals with such strongly damped phonons, it was typically a factor of 1.4 from the measured value, and mostly too low."}, "notes": ["The conductivity is a mean over directions, for the perfect lattice as it is at 0 K, whether or not that survives to this temperature.", "The force constants were fitted to the forces in 46 randomly displaced supercells, with Born charges found by perturbation theory with r²SCAN.", "The strongest bonds set the cubic forces' share, which says little of a loosely held atom.", "The carriers' medians are weighted by the heat that each mode carries, and that of the free path needn't be the product of the other two. These medians follow whichever modes still carry the heat, so more scattering can raise them.", "Branches are counted from the lowest at each wavevector.", "The phonons' mesh has 175 wavevectors, and a listed mode's share of the heat is that of all its equivalent wavevectors together. The modes nearest Γ also stand for the longer waves that the mesh misses, so their shares, and those of the lowest frequencies, depend on the mesh. The four-phonon rates are sampled at random, so the lifetime and share of a mode that is scattered mostly that way can be far off.", "Tunnelling between branches is in the conductivity, and is left out of the shares of the heat and of the medians.", "An element's sites are numbered in the order in which the structure lists them.", "Wavevectors q are in the reciprocal axes of the conventional cell.", "The vibrations are calculated without spin–orbit coupling, which can shift them with such heavy atoms.", "The remaining notes are on the crystal's structure and ground state.", "The gap in r²SCAN+rVV10 is typically 20 to 30% too narrow, by our tests.", "With spin–orbit coupling a gap in r²SCAN+rVV10 is usually too narrow, so it needn't be nearer the real one than the gap without."], "caution": "Some of these results are doubtful; see the notes after them.", "values": {"conductivity_W_per_m_K": 0.3, "conductivity_by_axis_W_per_m_K": {"a": 0.32, "b": 0.3, "c": 0.29}, "isotopically_pure_conductivity_W_per_m_K": 0.3, "conductivity_in_100_nm_grains_W_per_m_K": 0.27, "conductivity_by_axis_within_one_100_nm_grain_W_per_m_K": {"a": 0.28, "b": 0.28, "c": 0.26}, "frequency_below_which_heat_is_carried_in_100_nm_grains_cm-1": {"50%": 21, "90%": 118}, "percent_of_heat_by_the_lowest_three_branches_in_100_nm_grains": 45, "lattice_thermal_diffusivity_mm2_per_s": 0.21, "isochoric_heat_capacity_MJ_per_m3_K": 1.43, "heat_carriers": {"median_free_path_nm": 6.9, "median_speed_km_per_s": 0.98, "median_lifetime_ps": 6.8, "percent_of_heat_capacity_that_carries_half_the_heat": 0.6}, "frequency_below_which_heat_is_carried_cm-1": {"50%": 18, "90%": 103}, "percent_of_heat_by_frequency_cm-1": {"0 to 20": 55, "20 to 40": 25, "40 to 60": 6, "60 to 80": 1, "80 to 100": 3, "100 to 120": 2, "120 to 140": 1, "140 to 160": 0, "160 to 180": 0, "180 to 200": 2, "over 200": 5}, "percent_of_heat_by_branch": {"1": 15, "2": 21, "3": 14, "4": 5, "5": 5, "6": 7, "7 to 96": 33}, "modes_that_carry_the_most_heat": [{"branch": 3, "at": "q = (1/7, 0, 0)", "equivalent_wavevectors": 2, "frequency_cm-1": 13, "speed_km_per_s": 2.2, "lifetime_ps": 33, "percent_of_heat": 7.7}, {"branch": 4, "at": "q = (0, 0, 1/5)", "equivalent_wavevectors": 2, "frequency_cm-1": 18, "speed_km_per_s": 2.3, "lifetime_ps": 13, "percent_of_heat": 4.7}, {"branch": 2, "at": "q = (0, 0, 1/5)", "equivalent_wavevectors": 2, "frequency_cm-1": 9, "speed_km_per_s": 1.2, "lifetime_ps": 37, "percent_of_heat": 4.0}, {"branch": 1, "at": "q = (1/7, 0, 0)", "equivalent_wavevectors": 2, "frequency_cm-1": 6, "speed_km_per_s": 1.1, "lifetime_ps": 60, "percent_of_heat": 3.6}, {"branch": 6, "at": "q = (1/7, 0, 1/5)", "equivalent_wavevectors": 4, "frequency_cm-1": 22, "speed_km_per_s": 2.1, "lifetime_ps": 7.0, "percent_of_heat": 3.3}, {"branch": 3, "at": "q = (0, 1/5, 0)", "equivalent_wavevectors": 2, "frequency_cm-1": 14, "speed_km_per_s": 2.0, "lifetime_ps": 13, "percent_of_heat": 3.0}, {"branch": 2, "at": "q = (1/7, 0, 1/5)", "equivalent_wavevectors": 4, "frequency_cm-1": 11, "speed_km_per_s": 1.2, "lifetime_ps": 18, "percent_of_heat": 2.7}, {"branch": 1, "at": "q = (1/7, 1/5, 1/5)", "equivalent_wavevectors": 8, "frequency_cm-1": 11, "speed_km_per_s": 0.94, "lifetime_ps": 10, "percent_of_heat": 1.7}], "heat_capacity_weighted_anharmonic_linewidth_percent_of_frequency": 6.3, "cubic_forces_at_classical_thermal_displacements_percent_of_harmonic": 19, "four_phonon_percent_of_heat_carrying_phonons_scattering": 22, "tunnelling_percent_of_conductivity": 42}, "structure": {"cell": {"a": 8.758, "b": 10.754, "c": 8.992}, "sites": [["Tl", "4c", 0.1172, 0.25, 0.1114], ["Tl", "8d", 0.0571, 0.5474, 0.3029], ["P", "4c", 0.2222, 0.25, 0.5284], ["S", "4c", 0.0068, 0.25, 0.4396], ["S", "4c", 0.2003, 0.25, 0.7576], ["S", "8d", 0.161, 0.5939, 0.9659]], "relaxed_in": "r²SCAN+rVV10", "starting_structure": "a measured one from the Crystallography Open Database"}, "ground_state": {"method": "r²SCAN+rVV10", "program": "dft", "energy_above_hull_meV_per_atom": 0, "magnetic_order": "none"}, "notes_on_the_results": {"notes": ["The conductivity would be 20% higher without four-phonon scattering, and unchanged in the relaxation-time approximation.", "Our own correction for the longest sound waves, which phono3py's mesh samples poorly, gives 9% of the conductivity.", "The grains' walls are taken to scatter every phonon. The conductivity in grains includes 0.13 W/(m K) of tunnelling, which was calculated again with the walls' scattering added to the modes' widths. The values by axis within one grain include tunnelling.", "Tunnelling isn't calculated again for the mean values without four-phonon scattering and with one isotope of each element, but is held at 0.13 W/(m K).", "By the fitted force constants, the lowest optical mode at Γ is 18 cm⁻¹, moving the atoms mostly along b, with 89% of its kinetic energy on Tl (64% on Tl1 and 26% on Tl2); and the lowest mode of the waves that double the cell, at q = (0, 1/2, 0), is 13 cm⁻¹, with 79% of its kinetic energy on Tl (51% on Tl2 and 28% on Tl1) and 17% on S. Under 40 cm⁻¹ the fit can be off by tens of cm⁻¹, and can hide a weak instability. A mode can be low because its atoms are heavy, so these shares needn't show which atom is held most loosely.", "At 300 K its phonons are strongly damped. Heat then also shifts their frequencies, which is left out, and can change the value by a third or more.", "A separate calculation of its harmonic spectrum, by frozen waves, found no imaginary mode at its own wavevectors.", "The remaining notes are on the crystal's structure and ground state.", "The ground state's band edges weren't searched for again with spin–orbit coupling, so its gap with that may be too wide."]}, "run_times": {"this_property": ["Drawing of randomly displaced supercells: 3 s on 4 vCPUs (Intel Xeon).", "r²SCAN+rVV10 single point, 50 runs: from 14 s (128 atoms, 2 k-points) to 2.8 min (160 atoms, 2×2×2 k-mesh) on 16 vCPUs, summing to 40 min.", "r²SCAN DFPT permittivity and Born charges with their ground state (32 atoms, 3×3×3 k-mesh, further k-points of its own for the field's response): 34 s on 16 vCPUs (AMD EPYC).", "phono3py and FourPhonon, phonon Boltzmann transport with three-phonon scattering and randomly sampled four-phonon processes, after a fit of force constants to given forces (32 atoms, 175 three-phonon q-points): 4.3 min on 16 vCPUs (AMD EPYC).", "Together these used 12 vCPU-hours."]}}